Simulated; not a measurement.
{"formula": "Cu2TiS3", "space_group": "Cc", "property": "Bader charges", "method": {"name": "r²SCAN, with Bader's analysis of the density", "program": "our DFT code", "known_error": "In our tests on over 100 crystals, our DFT code's and VASP's mean charges of an element differed by 0.01 e in the median, and by about 0.3 e at most, in perchlorates, where our DFT code's match a calculation with all the electrons."}, "notes": ["Sites are numbered by element in the order of the structure's list, and are given only where an element's atoms differ by 0.05 e or more.", "A Bader charge is not an oxidation state: in a salt it's usually smaller, and in an alloy it also counts how the atoms share the space.", "Our own script averages the atoms' charges, and gives any maximum of the density on a bond between two like atoms of a non-metal or metalloid to those atoms.", "The remaining notes are on the crystal's structure and ground state.", "r²SCAN puts Cu's and Ag's filled d levels too high, so such a compound's gap is typically 0.6 to 1.1 eV too narrow, and can close."], "caution": "The crystal's structure or ground state is in some doubt; see the notes after the results.", "values": {"mean_charges_e": {"Cu": 0.59, "Ti": 1.76, "S": -0.98}, "charges_of_unlike_sites_e": {"S1": -1.05, "S2": -0.94, "S3": -0.94}, "mean_basin_volumes_Å3": {"Cu": 13.4, "Ti": 10.6, "S": 24.7}}, "structure": {"cell": {"a": 6.416, "b": 11.195, "c": 6.571, "beta": 109.07}, "sites": [["Cu", "4a", 0, 0.0863, 0], ["Cu", "4a", 0.0186, 0.248, 0.5033], ["Ti", "4a", 0.0217, 0.4166, 0.0121], ["S", "4a", 0.3848, 0.087, 0.1329], ["S", "4a", 0.3931, 0.4169, 0.1328], ["S", "4a", 0.3946, 0.2457, 0.6365]], "relaxed_in": "r²SCAN", "starting_structure": "a calculated one from the Open Quantum Materials Database"}, "ground_state": {"method": "r²SCAN", "program": "our DFT code", "energy_above_hull_meV_per_atom": 41, "magnetic_order": "none"}, "notes_on_the_results": {"notes": ["The remaining notes are on the crystal's structure and ground state.", "Another structure of this formula, one built by analogy with a form of Cu₂TiTe₃, in space group C2/m, lies 21 meV per atom below the crystal."]}, "run_times": {"this_property": ["Our DFT code, r²SCAN single point with Bader charges (12 atoms, 192 k-points): 63 s on 4 vCPUs (Intel Xeon)."]}}